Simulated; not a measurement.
{"formula": "FeTi2O5", "space_group": "Cmcm", "property": "Raman spectrum", "method": {"name": "harmonic modes at Γ, from force constants by displacements in r²SCAN+U", "program": "The DFT code, with our own scripts for the modes and their symmetries", "known_error": "In our tests on 11 magnets with a gap, ten of them with a U, half of 62 measured Raman lines were met within 1.2%, and nine in ten within 3.8%."}, "notes": ["Only a few kinds of bond are examined in naming a mode's motion, so it may also stretch others.", "The magnetic order has less symmetry than the atoms, and the modes are averaged over its domains, so any splitting that it causes is left out.", "Scattering by magnons is left out.", "The remaining notes are on the crystal's structure and ground state.", "In our tests on oxides, the gap in r²SCAN with a U missed measured ones by 0.5 eV on average, and was about as often too wide as too narrow.", "r²SCAN+U can choose the wrong magnetic order, or give one to a crystal that really has none."], "structure": {"cell": {"a": 3.738, "b": 9.823, "c": 10.126}, "sites": [["Fe", "4c", 0, 0.1923, 0.25], ["Ti", "8f", 0, 0.1337, 0.5665], ["O", "4c", 0, 0.7934, 0.25], ["O", "8f", 0, 0.0456, 0.1117], ["O", "8f", 0, 0.3138, 0.0583]], "relaxed_in": "r²SCAN+U (U = 2.5 eV on Fe and 1.4 eV on Ti)", "starting_structure": "a calculated one from the Materials Project"}, "values": {"lines_allowed_by_symmetry": 24, "strongest_line_cm-1": null, "strongest_line_percent_of_area": null, "strongest_line_efficiency_1e-9_per_cm_per_sr": null, "total_efficiency_1e-9_per_cm_per_sr": null, "lines": [{"frequency_cm-1": 131, "symmetry": "B1g", "kinetic_energy_and_motion": "Fe 83%"}, {"frequency_cm-1": 162, "symmetry": "B2g", "kinetic_energy_and_motion": "O 67%, Ti 33%"}, {"frequency_cm-1": 163, "symmetry": "Ag", "kinetic_energy_and_motion": "Fe 71%, O 16%"}, {"frequency_cm-1": 167, "symmetry": "B1g", "kinetic_energy_and_motion": "O 65%, Ti 31%"}, {"frequency_cm-1": 170, "symmetry": "B3g", "kinetic_energy_and_motion": "Fe 51%, Ti 48%"}, {"frequency_cm-1": 205, "symmetry": "B2g", "kinetic_energy_and_motion": "Ti 65%, O 35%"}, {"frequency_cm-1": 209, "symmetry": "B1g", "kinetic_energy_and_motion": "Ti 58%, O 37%"}, {"frequency_cm-1": 215, "symmetry": "B3g", "kinetic_energy_and_motion": "Ti 37%, Fe 33%, O 30%"}, {"frequency_cm-1": 275, "symmetry": "Ag", "kinetic_energy_and_motion": "Ti 86%"}, {"frequency_cm-1": 286, "symmetry": "B3g", "kinetic_energy_and_motion": "O 67%, Ti 31%"}, {"frequency_cm-1": 302, "symmetry": "Ag", "kinetic_energy_and_motion": "O 86%"}, {"frequency_cm-1": 348, "symmetry": "Ag", "kinetic_energy_and_motion": "O 76%, Fe 18%"}, {"frequency_cm-1": 364, "symmetry": "B3g", "kinetic_energy_and_motion": "O 59%, Ti 31%"}, {"frequency_cm-1": 408, "symmetry": "Ag", "kinetic_energy_and_motion": "O 66%, Ti 31%; stretches Ti–O"}, {"frequency_cm-1": 416, "symmetry": "B1g", "kinetic_energy_and_motion": "O 91%"}, {"frequency_cm-1": 451, "symmetry": "B3g", "kinetic_energy_and_motion": "O 94%; stretches Ti–O"}, {"frequency_cm-1": 482, "symmetry": "B3g", "kinetic_energy_and_motion": "O 69%, Ti 31%"}, {"frequency_cm-1": 486, "symmetry": "Ag", "kinetic_energy_and_motion": "O 99%; stretches Ti–O"}, {"frequency_cm-1": 503, "symmetry": "Ag", "kinetic_energy_and_motion": "O 51%, Ti 48%"}, {"frequency_cm-1": 603, "symmetry": "B3g", "kinetic_energy_and_motion": "O 87%; stretches Ti–O"}, {"frequency_cm-1": 612, "symmetry": "B2g", "kinetic_energy_and_motion": "O 98%; stretches Ti–O"}, {"frequency_cm-1": 621, "symmetry": "B1g", "kinetic_energy_and_motion": "O 98%; stretches Ti–O"}, {"frequency_cm-1": 742, "symmetry": "B3g", "kinetic_energy_and_motion": "O 93%; stretches Ti–O"}, {"frequency_cm-1": 764, "symmetry": "Ag", "kinetic_energy_and_motion": "O 92%; stretches Ti–O"}], "optical_modes_by_where_symmetry_allows_them": {"Raman": "8Ag + 5B1g + 3B2g + 8B3g", "infrared": "7B1u + 7B2u + 4B3u", "neither Raman nor infrared": "3Au"}}, "ground_state": {"method": "r²SCAN+U", "program": "dft", "energy_above_hull_meV_per_atom": 2, "magnetic_order": "antiferromagnetic"}, "notes_on_the_results": {"notes": ["The lines' areas aren't calculated. The DFT code gives a magnet's only in a GGA, and in PBEsol without a U this one has no gap, or almost none.", "A separate calculation of its harmonic spectrum, by frozen waves, found no imaginary mode at its own wavevectors."]}, "run_times": {"this_property": ["r²SCAN+U finite-difference Γ-point phonons with their ground state (32 atoms, 81 k-points, spin-polarised): 78 min on 16 vCPUs (AMD EPYC).", "PBEsol single point (32 atoms, 36 k-points, spin-polarised): 25 s on 4 vCPUs (AMD EPYC).", "Together these used 21 vCPU-hours."]}}